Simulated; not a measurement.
{"property": "migration barrier of a dopant or an impurity", "host": "Si2N2O", "host_structure": "orthorhombic", "guest": "Mg", "defect": "interstitial Mg", "charge": 2, "unpaired_electrons": 0, "choice_of_charge": "Only this charge was tried. It needn't be the stable one at a given Fermi level.", "definition": "The highest point of the lowest path that was found on which the guest can travel without end in at least one direction, counted from the defect's lowest form (a form is a relaxed local minimum), at a fixed charge and spin. As for diffusion in equilibrium, the path needn't pass through that form, though a guest that starts there has to get out of it first. The guest may take a host atom's site while that atom stays beside it (within 3.3 Å for the lowest form, unless the path has a lower one, and about 4.7 Å on the way, or 0.3 Å more in the larger cell). It leaves out the energy to form the defect, and any trapping at others.", "method": "Plane-wave PAW DFT in our DFT code, on the host's r²SCAN lattice, with the supercell fixed and all atoms free. Forms were relaxed from many starts and joined by climbing-image elastic bands, in r²SCAN at 420 eV, in 80 sites with one mean-value k-point. The search then went on from its low forms and hops in 240 sites with the Γ point. In all it took 82 relaxations and 35 bands in r²SCAN. r²SCAN's barrier is from single points on the deciding structures, at 520 eV with one mean-value k-point. HSE06's adds to each of those the change from r²SCAN to HSE06 in the 80-site cell, where both relaxed the forms and the bands. HSE06 had no search of its own. The barrier has no spin polarisation. Single points at 420 eV, with the searches' k-points, then tested the lowest form and the highest saddle against r²SCAN's triplet and, if that lay under 2.5 eV above, against a start with opposite spins. Warnings about magnetism can come from those. A charged cell has a uniform background, and no correction, which would nearly cancel in a barrier. There is no zero-point, thermal, spin–orbit or added dispersion term.", "known_errors": "Against measured barriers of interstitials, r²SCAN missed 13 in covalent semiconductors, mostly silicon, by 0.11 eV on average (at worst 0.75 too low); 5 of H, Li and He in TiO₂, SnO₂ and In₂O₃ by 0.42 eV on average (at worst 1.15 too low); and 10 loosely measured ones, most in nitrides, by 0.43 eV on average (at worst 1.15 too low). HSE06 did about as well. None was of a halogen or in HfO₂, ZrO₂ or Al₂O₃, and a measured barrier can include trapping or be along a harder direction. The search can miss a lower form or path. A second one, with other random starts and twice the effort, moved 3 of 97 barriers by over 0.1 eV. VASP, on the same structures, came within 0.02 eV of 18 r²SCAN barriers of closed-shell defects in hosts with a gap, on average, and 0.11 at worst.", "migration_barrier_eV": {"r2SCAN": 0.62, "HSE06": 0.58}, "r2SCAN_barrier_is_for_travel": "along [0 0 1]", "directions": {"about": "These are r²SCAN's as relaxed, and those by extent count from form A. Directions and planes are in the conventional cell, and stand for their equivalents, which together may span more dimensions than one path does. All but the lowest had a lighter search, and so are upper bounds.", "r2SCAN_barriers_by_extent_of_travel_eV": {"along [0 0 1]": 0.62}}, "path": {"about": "Structures and energies here are r²SCAN's as relaxed, before the final single points, and energies count from form A. A letter stands for all of a form's copies by symmetry, and a hop may be taken either way. Up to five of the lowest forms are listed, with those on the path. Other atoms than those named may lie well off their sites.", "forms": {"A": {"r2SCAN_energy_eV": 0.0, "is": "Mg between the sites. Nearest to the guest are 3 O at 2.14 to 2.36 Å and 2 N at 2.26 Å."}, "B": {"r2SCAN_energy_eV": 6.56, "is": "Mg on a site of Si, with a displaced Si atom 2.5 Å from it. Nearest to the guest are 2 N at 1.86 to 1.91 Å, 1 O at 2.04 Å and 1 N at 2.17 Å."}}, "hops": [{"hop": 1, "between": ["A", "A"], "largest_moves": "Mg by 2.9 Å", "r2SCAN_energies_along_it_eV": [0.0, 0.16, 0.44, 0.62, 0.42, 0.12, 0.0], "is_the_highest": true}], "a_sequence_of_hops_that_repeats": [1], "at_the_highest_saddle": "Nearest to the guest are 2 O at 1.94 to 1.99 Å and 2 N at 2.41 Å."}, "r2SCAN_as_relaxed_by_sites_in_the_supercell_eV": {"80": 0.63, "240": 0.62, "80, for the larger cell's form and saddle": 0.63}, "structures": {"about": "The cells are the host's r²SCAN ones. The atoms are those within 4.5 Å of the guest, in Å from it, as r²SCAN relaxed them. The saddle needn't lie beside the lowest form.", "space_group": "Cmc2_1 (36)", "conventional_cell_ang": [[8.884, 0.0, 0.0], [0.0, 5.501, 0.0], [0.0, 0.0, 4.856]], "supercell_ang": [[8.884, 11.003, 0.0], [8.884, -11.003, 0.0], [8.884, 0.0, -14.568]], "lowest_form": ["Mg 0.00 0.00 0.00", "O 0.00 2.14 0.03", "N 1.85 -1.21 -0.49", "N -1.85 -1.21 -0.49", "O 0.00 -0.76 2.14", "O 0.00 -0.68 -2.26", "N 2.48 1.45 -0.55", "N -2.48 1.45 -0.55", "Si 2.95 -0.03 0.22", "Si -2.95 -0.03 0.22", "Si 1.60 -1.12 -2.24", "Si -1.60 -1.12 -2.24", "O 0.00 -3.08 -0.04", "N 2.49 0.13 1.87", "N -2.49 0.13 1.87", "Si 1.60 2.72 0.22", "Si -1.60 2.72 0.22", "Si 1.58 -2.82 0.22", "Si -1.58 -2.82 0.22", "Si 1.58 -1.13 2.62", "Si -1.58 -1.13 2.62", "N 1.94 -2.64 1.88", "N -1.94 -2.64 1.88", "N 2.51 0.11 -2.98", "N -2.51 0.11 -2.98", "N 1.95 2.87 1.88", "N -1.95 2.87 1.88", "Si 2.88 1.63 -2.24", "Si -2.88 1.63 -2.24", "Si 2.89 1.64 2.65", "Si -2.89 1.64 2.65", "N 1.91 -2.63 -2.96", "N -1.91 -2.63 -2.96", "O 4.47 -0.40 -0.07", "O -4.47 -0.40 -0.07"], "highest_saddle": ["Mg 0.00 0.00 0.00", "O 0.00 1.51 1.21", "O 0.00 -1.64 -1.12", "N -2.28 0.46 0.63", "N 2.28 0.46 0.63", "Si -1.63 1.84 1.48", "Si 1.63 1.84 1.48", "Si -1.63 -2.14 -1.01", "Si 1.63 -2.14 -1.01", "N -1.92 -2.23 0.68", "N 1.92 -2.23 0.68", "Si -2.86 0.66 -1.01", "Si 2.86 0.66 -1.01", "N -2.49 -0.85 -1.76", "N 2.49 -0.85 -1.76", "N -1.87 1.88 -1.73", "N 1.87 1.88 -1.73", "Si -2.86 -1.00 1.45", "Si 2.86 -1.00 1.45", "N -1.98 3.29 0.68", "N 1.98 3.29 0.68", "Si -1.58 3.44 -1.00", "Si 1.58 3.44 -1.00", "O 0.00 1.40 -3.68", "O 0.00 3.76 -1.19", "O 0.00 -1.74 3.58", "N -2.49 -0.83 3.11", "N 2.49 -0.83 3.11", "N -1.97 1.92 3.12", "N 1.97 1.92 3.12", "Si -1.57 1.76 -3.44", "Si 1.57 1.76 -3.44", "O 0.00 -4.07 1.18", "Si -1.57 -3.76 1.45", "Si 1.57 -3.76 1.45", "N -1.91 -3.63 -1.76", "N 1.91 -3.63 -1.76"]}, "warnings_in_any_run_including_those_set_aside": {"cutoff_below_recommended": "The cutoff of 420 eV is below the recommended 500 eV.", "neb_end_point": "The last end point is at least 6.318 eV higher than another geometry on the same side of the energy maximum, so the barrier from this end point is underestimated.", "lost_moment": "An atom or the cell lost its initial magnetic moment."}, "run_times": ["a first look at one charge, with several r²SCAN relaxations side by side, in our DFT code (81 atoms): 102 s on 16 vCPUs (AMD EPYC).", "a stretch of the search, which is many r²SCAN relaxations and elastic bands, in our DFT code, 2 runs (81 to 241 atoms): 1,149 to 2,681 s each on 16 vCPUs (AMD EPYC).", "r²SCAN single point, in our DFT code, 2 runs (81 atoms): 13 to 15 s each on 16 vCPUs (AMD EPYC).", "r²SCAN single point, at the higher cutoff and on the finer mesh, in our DFT code, 2 runs (241 atoms): 42 to 43 s each on 16 vCPUs (AMD EPYC).", "relaxations in r²SCAN and then in HSE06, in our DFT code (81 atoms): 67 s on 16 vCPUs (AMD EPYC).", "elastic bands in r²SCAN and then in HSE06, with their ends' relaxations, in our DFT code (81 atoms): 193 s on 16 vCPUs (AMD EPYC).", "HSE06 single point, in our DFT code (81 atoms): 30 s on 16 vCPUs (AMD EPYC).", "r²SCAN single points that test a closed shell against spin-polarised states, in our DFT code, 3 runs (81 to 241 atoms): 30 to 119 s each on 16 vCPUs (AMD EPYC)."]}